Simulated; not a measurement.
{"formula": "SrCa(CO3)2", "space_group": "Pmc2_1", "property": "surface energy and band edges", "of": {"face": "(1 0 2)", "terminations": ["2 O, with Sr at 0.37 Å beneath it as cut", "O, with 2 O at 0.12 Å, O at 0.24 Å and 2 C at 0.56 Å beneath it as cut"]}, "method": {"name": "r²SCAN on a slab", "program": "dft"}, "notes": ["The cut breaks 9.8 Sr–O (2.56 to 2.78 Å) and 4.9 Ca–O (2.37 to 2.40 Å) bonds per nm², for the two new faces together.", "The slab's two sides differ, so its energy and stress are their means, and any pair of numbers is in the order of the terminations.", "The slab is bare and stoichiometric. A learned potential (PET-OMat) chose its cut.", "The remaining notes are on the crystal's structure and ground state.", "The gap in r²SCAN is typically 20 to 30% too narrow, by our tests."], "caution": "Some of these results are doubtful; see the notes after them.", "structure": {"cell": {"a": 5.246, "b": 6.393, "c": 7.343}, "sites": [["Sr", "2a", 0, 0.1115, 0], ["Ca", "2b", 0.5, 0.4823, 0.2947], ["C", "2a", 0, 0.4139, 0.5835], ["C", "2b", 0.5, 0.0383, 0.3222], ["O", "2a", 0, 0.2436, 0.6702], ["O", "2b", 0.5, 0.1504, 0.881], ["O", "4c", 0.211, 0.4923, 0.041], ["O", "4c", 0.2884, 0.1372, 0.2967]], "relaxed_in": "r²SCAN", "starting_structure": "a calculated one from the Materials Project", "slab": {"atoms": 120, "thickness_A": 18.0, "surface_cell": {"a": 6.39, "b": 12.81, "gamma": 90.0}}}, "values": {"mean_surface_energy_J_per_m2": null, "ionisation_energy_eV": null, "electron_affinity_eV": null}, "ground_state": {"method": "r²SCAN", "program": "dft", "energy_above_hull_meV_per_atom": 3, "magnetic_order": "none"}, "notes_on_the_results": {"notes": ["As cut, the slab has an electric field inside, from a polar cut or from charge that passes between its sides, and it wasn't relaxed. Another termination of this face needn't have one. Such a field tilts a slab's levels, and makes its energy depend on its thickness. So its figures are unreliable, and none is given as a value."], "on_the_method": {"known_error": "None applies, since it gives no value."}}, "run_times": {"this_property": ["The learned potential PET-OMat, first guess at the structure, which DFT may not use (20 atoms): 13 s on 4 vCPUs (AMD EPYC).", "The learned potential PET-OMat, screening and relaxations of candidate slabs, 5 runs (at most 128 atoms): from 2.4 min (1 face) to 12 min (12 faces) on 16 vCPUs, summing to 30 min.", "r²SCAN single point, 15 runs: from 19 s (40 atoms, 12 k-points, cell with vacuum) to 6.5 min (100 atoms, 54 k-points, cell with vacuum) on 16 vCPUs (AMD EPYC), summing to 23 min.", "r²SCAN single point, 7 runs: from 20 s (20 atoms, 48 k-points) to 42 s (40 atoms, 4 k-points, cell with vacuum) on 4 vCPUs (AMD EPYC), summing to 3.3 min.", "r²SCAN relaxation in a fixed cell, 4 runs (cell with vacuum): from 29 s (40 atoms, 12 k-points, 7 steps) to 49 s (60 atoms, 12 k-points, 7 steps) on 16 vCPUs (AMD EPYC), summing to 2.5 min.", "r²SCAN single point with band energies, 2 runs (60 atoms, 12 k-points, cell with vacuum): 76 s (bands at 16 k-points) and 98 s (bands at 22 k-points) on 16 vCPUs (AMD EPYC).", "r²SCAN single point with band energies, 2 runs (20 atoms, bands at 1 k-point): 13 s (24 k-points) and 19 s (36 k-points) on 4 vCPUs (AMD EPYC).", "HSE06 single point with band energies (20 atoms, 24 k-points, bands at 2 k-points): 20 s on 16 vCPUs (AMD EPYC).", "HSE06 single point, 2 runs (40 atoms, cell with vacuum): 4.9 min (4 k-points) and 5.4 min (6 k-points) on 16 vCPUs (AMD EPYC).", "Together these used 19 vCPU-hours.", "These runs were for 5 cuts of its faces together."]}}